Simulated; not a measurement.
{"formula": "KInMo2O8", "space_group": "Pnma", "property": "band gap under pressure", "method": {"name": "r²SCAN, from cells of slightly less and more volume with the shape and atoms relaxed, at 0 K", "program": "dft", "known_error": "In our tests of r²SCAN on nine mostly stiff crystals without moments, the gap's dE/d ln V was on average 1.0 eV from the measured one and its dE/dP 7 meV per GPa, though a soft crystal's error per GPa can be many times that."}, "notes": ["The remaining notes are on the crystal's structure and ground state.", "In a wide-gap oxide of Ti, V, Nb, Ta, Mo or W, the gap in r²SCAN is typically 0 to 15% below the measured edge of absorption, by our tests."], "caution": "Some of these results are doubtful; see the notes after them.", "structure": {"cell": {"a": 14.821, "b": 5.878, "c": 8.781}, "sites": [["K", "4c", 0.1262, 0.25, 0.0503], ["In", "4c", 0.3937, 0.25, 0.1961], ["Mo", "4c", 0.2171, 0.25, 0.4977], ["Mo", "4c", 0.4609, 0.25, 0.7844], ["O", "4c", 0.14, 0.25, 0.3528], ["O", "4c", 0.3262, 0.25, 0.4095], ["O", "4c", 0.3516, 0.25, 0.7201], ["O", "4c", 0.4652, 0.25, 0.985], ["O", "8d", 0.0188, 0.0069, 0.7922], ["O", "8d", 0.198, 0.503, 0.6057]], "relaxed_in": "r²SCAN", "starting_structure": "a measured one from the Crystallography Open Database"}, "values": {"gap_slope_with_pressure_meV_per_GPa": null, "gap_slope_with_log_volume_eV": null, "least_direct_gap_slope_with_log_volume_eV": null, "hydrostatic_bulk_modulus_GPa": null}, "ground_state": {"method": "r²SCAN", "program": "dft", "energy_above_hull_meV_per_atom": 0, "band_gap_eV": 4.24, "magnetic_order": "none"}, "notes_on_the_results": {"notes": ["Under pressure the structure rearranges, with atoms moving by up to 0.13 Å, so the numbers that follow may be far off, and don't count as results. With 2% less and more volume (steps of 0.02 in ln V), and the shape and atoms relaxed, the pressure changes by +0.27 and −0.28 GPa, which is a bulk modulus of 13.6 GPa. Each 1% of volume changes a by 0.62%, b by −0.10% and c by 0.48%. The r²SCAN gap changes by −41 meV when squeezed and by +25 meV when stretched. Those make no single slope, as the top of the valence bands moves to another k-point when stretched. The squeezed side alone gives a dE/d ln V of 2.04 eV and the stretched side 1.24, and neither counts as a result. The least direct gap changes by −8 meV when squeezed and by +16 meV when stretched, so its dE/d ln V is 0.60 eV and its dE/dP is −43.9 meV per GPa.", "In this method a strain lowers the structure's energy, so it is mechanically unstable, and these results are for it with its symmetry kept."]}, "run_times": {"this_property": ["r²SCAN relaxation in a fixed cell, 6 runs (48 atoms, 60 k-points): from 45 s (4 steps) to 1.9 min (6 steps) on 16 vCPUs (Intel Xeon), summing to 6.8 min.", "r²SCAN single point with band energies, 3 runs (48 atoms, 12 k-points, bands at 37 k-points): 32 to 46 s each on 16 vCPUs (Intel Xeon), summing to 1.9 min.", "Together these used 2.3 vCPU-hours."]}}